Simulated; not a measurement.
{"formula": "AlAs", "space_group": "F-43m", "property": "sound speeds, the Debye temperature, and rough estimates of the thermal conductivity", "method": {"name": "Christoffel's equation for sound, starting from the crystal as relaxed in LDA", "program": "dft", "run_in": "LDA", "by_quantity": ["Debye temperature, longitudinal speed of sound, transverse speed of sound: LDA, from the elastic constants"], "in_general": "The elastic constants, from strained cells in the ground state's own method, give the speeds and the Debye temperature. Cahill's model gives the conductivity of a glass, and Slack's formula a rough one for the crystal, with no scattering calculated and the anharmonicity guessed from Poisson's ratio. In our test on 51 measured crystals, with r²SCAN's elastic constants, Slack's was typically off by a factor of 2.6, either way. The ground state's own program gives the stresses. Our own scripts fit the elastic constants to them, and apply the published formulas."}, "structure": {"cell": {"a": 5.629}, "sites": [["Al", "4a", 0, 0, 0], ["As", "4c", 0.25, 0.25, 0.25]], "relaxed_in": "LDA", "starting_structure": "a measured one from the Crystallography Open Database"}, "values": {"longitudinal_sound_speed_of_a_polycrystal_in_km/s": 5.86, "shear_sound_speed_of_a_polycrystal_in_km/s": 3.3, "Debye_mean_of_the_sound_speeds_in_km/s": 3.64, "highest_sound_speed_in_any_direction_in_km/s": 6.23, "lowest_sound_speed_in_any_direction_in_km/s": 2.7, "acoustic_impedance_of_a_polycrystal_in_MRayl": 22.2, "Debye_temperature_from_the_elastic_constants_in_K": 385, "least_lattice_thermal_conductivity_at_300_K_by_Cahill's_model_in_W/(m_K)": 0.79, "lattice_thermal_conductivity_at_300_K_by_Slack's_formula_in_W/(m_K)": 21.3}, "notes_on_the_results": {"notes": ["Sound, from the elastic constants by the DFT code's LDA: in a polycrystal 5.86 km/s lengthwise and 3.30 in shear, from a bulk modulus of 75.5 GPa, a shear modulus of 41.2 GPa and a density of 3.79 g/cm³. Its acoustic impedance is 22.2 MRayl.", "The three waves' speeds in km/s are 5.44, 3.76 and 3.76 along a. Over all directions they range from 2.70 to 6.23.", "Debye temperature: 385 K, from a mean speed of 3.64 km/s, which is over the single crystal's directions and weights the slowest waves most.", "Cahill's model gives 0.79 W/(m K) at 300 K for the conductivity that its lattice would have as a glass, which is roughly the least that it could have.", "Slack's formula gives 21 W/(m K) at 300 K, for 2 atoms in the primitive cell and a Grüneisen parameter of 1.60, which is only guessed from Poisson's ratio, 0.27. No scattering of phonons was calculated."]}, "run_times": {"this_calculation": ["LDA relaxation in a fixed cell for the elastic constants, 2 runs (2 atoms, 432 k-points, 3 steps): 3 s each on 4 vCPUs (Intel Xeon)."]}}